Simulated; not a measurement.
{"film": "amorphous SiOₓ with x = 1.75", "guest": "Zn", "charge": "0", "method": "Plane-wave PAW DFT in our DFT code, at Γ, in fixed periodic cells with one added atom of the guest. Many starts were proposed by a learned potential, and r²SCAN found every structure here, with a cutoff of 330 eV, coarse grids and a held total spin. Energies are single points at those structures, with a free spin and the program's search for lower electronic states, in r²SCAN, r²SCAN+rVV10 and PBEsol at 570 eV, and in HSE06 and DD-PBE0 at 510 eV. (The cutoffs are smooth, and the program's warnings quote their upper ends, 10% higher.) Another method may prefer another site, spin or path than r²SCAN's. DD-PBE0 is PBE0 with 1/ε∞ of exact exchange, here 0.43. A full shell with a wide gap was tested for a magnetic state only in r²SCAN. There is no spin–orbit coupling, and no thermal or zero-point term. A cell's highest filled and lowest empty Kohn–Sham levels are given where they lie at the guest, shifted for its images, which can put them outside the gap.", "cells": "The film is modelled by 5 periodic cells, with no surface, which were chosen from 12 for a low energy and a wide gap. Each was built from chosen groups, with no dangling bond, by Wooten, Winer and Weaire's bond switching on our own rough springs, at a chosen 2.2 g/cm³, so its chemistry is assumed, and a deposited film has more defects. The learned potential PET-MAD-S 1.6 then relaxed each, with or without a brief anneal, and kept whichever of 30 or more local disturbances lowered it, and r²SCAN+rVV10 relaxed it to zero stress. This record uses 2 of them.", "check_against_measurements": "This film and charge haven't been checked. In the method's main check, which it missed, singly charged ions' barriers in SiO₂ and As₂Se₃ were about a quarter too low. Six looser comparisons were from 56% too low to 31% too high, and four disputed or doubtful measurements were missed by factors of 2 to 9.", "known_errors": "Cells' barriers scatter by a median 21% of their mean. A missed chain leaves a barrier too high, and a missed site too low. Searched twice as hard from another seed, 11 barriers under 2.8 eV moved by a mean of 7% (37% at worst). Higher ones are usually too high: 11 moved by a mean of 12% (39% at worst), mostly downwards. The RPA, at r²SCAN's structures, differed from 113 full shells' barriers by a mean of 4%, and VASP's r²SCAN from 14 barriers by 1%. In cells four times as large, 9 barriers at charge +1 moved by a mean of 1.4%, and 3 other saddles weren't found again. Real films have rarer and deeper traps, and other defects, than a few small cells do.", "film_alone": {"atoms_in_a_cell": {"Si": 40, "O": 70}, "density_g_per_cm3": 2.28, "r²SCAN_permittivity_at_Γ_as_a_median_of_three_cells": {"static": 4.16, "optical": 2.35}, "gap_at_Γ_eV": {"r²SCAN": 4.88, "r²SCAN+rVV10": 4.83, "PBEsol": 4.38, "HSE06": 5.78, "DD-PBE0": 8.06}}, "definitions": "A cell's barrier is the highest top on the lowest chain of hops found that takes the guest from its lowest site to a site at least 10 Å away, and counts from the lowest site. The search, in r²SCAN, pulled the guest from the low sites in many directions, ran elastic bands between some of them, converged the saddles that mattered, and relaxed to both sides of each. The other methods were run only at the first site and r²SCAN's one or two highest tops, so they can miss their own highest. It's that atom's own barrier, with no field and no other defect. The charge is the whole cell's, and the barrier has no correction for its images. The film's strain energy is that of its atoms as they stand, with the guest taken away, over the untouched film. Its lasting change compares the last site with the first, each emptied and relaxed. Two of the film's atoms count as bonded up to 0.33 Å over their covalent radii's sum, unless both are Si, Ge, B or P and they share two or more N, O or C neighbours. A bond is listed as broken or made only if their distance also changes by over 0.5 Å, and a metal's contacts with metals, Si or Ge aren't listed.", "this_charge's_mean_energy_over_the_stablest_at_mid-gap_eV": {"r²SCAN": 0.0, "HSE06": 0.0}, "mean_barrier_eV": {"r²SCAN": 1.14, "r²SCAN+rVV10": 1.12, "PBEsol": 0.95, "HSE06": 1.28, "DD-PBE0": 1.26}, "methods_spread_percent_of_r²SCAN's": 29, "methods_agree_on_the_cells'_order": true, "rates": {"about": "log₁₀ of the rate a second of such a move, from each method's mean barrier, with an assumed prefactor of 10¹³ a second, no field, and the film and the charge unchanged. An error of 0.2 eV is 1.5 powers of ten at 400 °C.", "100 °C": {"r²SCAN": -2.4, "r²SCAN+rVV10": -2.1, "PBEsol": 0.2, "HSE06": -4.3, "DD-PBE0": -4.0, "r²SCAN's_slowest_and_fastest_cells": [-6.5, 1.6]}, "400 °C": {"r²SCAN": 4.5, "r²SCAN+rVV10": 4.6, "PBEsol": 5.9, "HSE06": 3.4, "DD-PBE0": 3.6, "r²SCAN's_slowest_and_fastest_cells": [2.2, 6.7]}}, "by_cell": {"cell 1": {"search": "125 pulls and 3 bands met 35 sites and 10 converged saddles, in 3,824 force calls, until nothing was left to try.", "barrier_eV": {"r²SCAN": 1.44, "r²SCAN+rVV10": 1.42, "PBEsol": 1.21, "HSE06": 1.56, "DD-PBE0": 1.55}, "r²SCAN": {"lowest_site": {"film's_bonds_changed": "none", "neighbours_Å": "none (the nearest is O at 3.27)", "cell's_moment_μB": 0, "highest_filled_level": {"over_the_film's_valence_edge_eV": 0.87, "share_on_the_guest": 0.8}, "film's_strain_energy_eV": 0.01, "atoms_within_3.6_Å_of_the_guest_xyz": "O 2.68 1.58 -1.01; O -2.47 -2.14 0.33; O 1.51 0.17 3.06; O -2.61 -1.03 -1.96; O 0.08 3.35 0.74; O 3.51 -0.26 0.64; O -0.50 -3.18 1.59"}, "highest_top": {"distance_from_the_lowest_site_Å": 3.8, "film's_bonds_changed_since_then": "none", "neighbours_Å": "O 2.46, Si 2.93", "cell's_moment_μB": 0, "highest_filled_level": {"over_the_film's_valence_edge_eV": 1.96, "share_on_the_guest": 0.65}, "film's_strain_energy_eV": 0.54, "atoms_within_3.6_Å_of_the_guest_xyz": "O -1.02 -1.22 -1.87; O -0.60 1.34 -2.11; O 1.80 1.51 1.42; O 0.25 -0.42 2.73; Si 0.73 1.14 2.60; Si -1.41 0.10 -2.75; O -0.84 -2.61 1.43; Si 0.34 -2.00 2.36; O 1.76 -2.29 1.65; O -0.50 2.18 2.53; O 0.18 3.38 -0.47; Si -0.18 -2.55 -2.31; O 0.87 -3.14 -1.26; Si -0.30 2.92 -1.94"}, "hops": [{"top_eV": 1.44, "neighbours_at_the_top_Å": "O 2.46, Si 2.93", "next_site_eV": 0.25, "neighbours_there_Å": "none (the nearest is O at 2.79)", "guest_moves_Å": 6.6, "film's_largest_move_Å": 0.1}, {"top_eV": 1.36, "neighbours_at_the_top_Å": "O 2.42, Si 2.67", "next_site_eV": 0.0, "neighbours_there_Å": "none (the nearest is O at 3.27)", "guest_moves_Å": 6.2, "film's_largest_move_Å": 0.1}], "film's_bonds_changed_at_the_end": "none", "lasting_change_in_the_film_eV": 0.0}}, "cell 2": {"search": "36 pulls and 1 bands met 32 sites and 3 converged saddles, in 876 force calls, until nothing was left to try.", "barrier_eV": {"r²SCAN": 0.84, "r²SCAN+rVV10": 0.82, "PBEsol": 0.7, "HSE06": 1.0, "DD-PBE0": 0.97}, "r²SCAN": {"lowest_site": {"film's_bonds_changed": "none", "neighbours_Å": "none (the nearest is O at 3.79)", "cell's_moment_μB": 0, "highest_filled_level": {"over_the_film's_valence_edge_eV": 0.61, "share_on_the_guest": 0.87}, "film's_strain_energy_eV": 0.0, "atoms_within_3.6_Å_of_the_guest_xyz": ""}, "highest_top": {"distance_from_the_lowest_site_Å": 3.1, "film's_bonds_changed_since_then": "none", "neighbours_Å": "none (the nearest is O at 2.71)", "cell's_moment_μB": 0, "highest_filled_level": {"over_the_film's_valence_edge_eV": 1.89, "share_on_the_guest": 0.72}, "film's_strain_energy_eV": 0.16, "atoms_within_3.6_Å_of_the_guest_xyz": "O 0.10 -1.09 -2.48; O -2.01 -1.68 -0.84; O 0.17 1.09 2.55; O 1.80 2.06 0.63; Si 1.67 1.58 2.17; Si -1.17 -2.07 -2.18; O -2.52 -1.17 1.81; O 2.70 1.47 -1.67"}, "hops": [{"top_eV": 0.84, "neighbours_at_the_top_Å": "none (the nearest is O at 2.71)", "next_site_eV": 0.29, "neighbours_there_Å": "none (the nearest is O at 3.00)", "guest_moves_Å": 5.1, "film's_largest_move_Å": 0.1}, {"top_eV": 0.84, "neighbours_at_the_top_Å": "none (the nearest is O at 2.62)", "next_site_eV": 0.0, "neighbours_there_Å": "none (the nearest is O at 3.79)", "guest_moves_Å": 8.5, "film's_largest_move_Å": 0.1}], "film's_bonds_changed_at_the_end": "none", "lasting_change_in_the_film_eV": 0.0}}}, "run_times": ["further relaxations at one charge, in r²SCAN at the searches' cutoff, in our DFT code, 2 runs (111 atoms): 1,087 to 1,195 s each on 8 vCPUs (Intel Xeon).", "a stretch of the search for hops, in r²SCAN at the searches' cutoff, in our DFT code, 2 runs (111 atoms): 1,584 to 5,656 s each on 16 vCPUs (Intel Xeon).", "single points in r²SCAN, with the search for lower states, in our DFT code, 4 runs (110 to 111 atoms): 188 to 432 s each on 8 vCPUs (Intel Xeon).", "single points in r²SCAN, then r²SCAN+rVV10, then PBEsol, with the search for lower states, in our DFT code, 6 runs (111 atoms): 79 to 297 s each on 8 vCPUs (AMD EPYC, Intel Xeon).", "single points in HSE06, then DD-PBE0, with the search for lower states, in our DFT code, 6 runs (111 atoms): 14 to 30 s each on one H100.", "relaxations of the film with the guest taken out, in r²SCAN at the searches' cutoff, in our DFT code, 2 runs (110 atoms): 152 to 256 s each on 4 vCPUs (Intel Xeon)."]}